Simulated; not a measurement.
{"formula": "Ti6Nb5Au", "space_group": "Immm", "property": "plasma frequency and Fermi velocity", "method": {"name": "r²SCAN", "program": "The DFT code and BoltzTraP2 26.3.1", "known_error": "In our tests on 28 metals, its plasma frequencies missed the measured ones by 13% in the median and were mostly too high, most of all in the magnets Fe and FeSn, at 1.7 and 2.6 times the measured."}, "notes": ["BoltzTraP2 interpolated the bands from 438 irreducible k-points. The sums over the Fermi surface are at 300 K, without spin–orbit coupling. The plasma frequency is Drude's, unscreened. All electrons are taken to have one mean free path λ, which isn't calculated. Correlations that make electrons heavier are left out.", "These are the figures of the magnetic order that is given, and can change much with that order.", "The remaining notes are on the crystal's structure and ground state.", "r²SCAN can give a metal moments that are too large, or that the real one lacks, and can choose the wrong order."], "caution": "The crystal's structure or ground state is in some doubt; see the notes after the results.", "values": {"plasma_frequency_eV": 3.73, "rms_fermi_velocity_1e5_m_per_s": 2.55, "resistivity_times_mean_free_path_1e-16_ohm_m2": 9.75, "lowest_plasma_frequency_eV": 2.95, "highest_plasma_frequency_eV": 4.61, "resistivity_times_mean_free_path_along_best_axis_1e-16_ohm_m2": 6.69, "resistivity_times_mean_free_path_along_worst_axis_1e-16_ohm_m2": 14.3}, "structure": {"cell": {"a": 4.599, "b": 6.538, "c": 13.758}, "sites": [["Ti", "4g", 0, 0.2467, 0], ["Ti", "8l", 0, 0.2514, 0.3325], ["Nb", "2b", 0, 0.5, 0.5], ["Nb", "4i", 0, 0, 0.1649], ["Nb", "4j", 0.5, 0, 0.3297], ["Au", "2c", 0.5, 0.5, 0]], "relaxed_in": "r²SCAN", "starting_structure": "a calculated one from the Alexandria database"}, "ground_state": {"method": "r²SCAN", "program": "dft", "energy_above_hull_meV_per_atom": 88, "magnetic_order": "antiferromagnetic", "kind_of_order_is_decided_in_this_method": false}, "notes_on_the_results": {"notes": ["The plasma frequency is 4.61 eV along b, 3.42 along c and 2.95 along a, with a root mean square of 3.73. On their own k-mesh, these sums have 1.41 states per eV and atom at the Fermi level.", "The resistivity times λ is 6.69 × 10⁻¹⁶ Ω m² along b, 11.3 along c and 14.3 along a, with a harmonic mean of 9.75.", "The remaining notes are on the crystal's structure and ground state.", "The magnetic order is undecided, since the lowest states are too close to rank with confidence."]}, "run_times": {"this_property": ["r²SCAN single point with band energies, 5 runs (12 atoms, 480 k-points, spin-polarised): from 42 s (bands at 159 k-points) to 85 s (bands at 66 k-points) on 16 vCPUs, summing to 5.1 min.", "BoltzTraP2, band interpolation and Boltzmann transport, 3 runs (12 atoms, 26 bands): from 8 s (66 irreducible k-points) to 9 s (438 irreducible k-points) on 4 vCPUs (AMD EPYC), summing to 26 s.", "Together these used 84 vCPU-minutes."]}}